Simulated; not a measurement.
{"fragment": "SiH2CH3", "formula": "SiCH5", "covered_by": "iPr-amd*, 2 in the cell, or 1.3 a nm²", "abbreviations": {"iPr-amd": "N,N'-diisopropylacetamidinate, C8H17N2"}, "face": "CoSi₂(111)", "about": "Part of a network of reactions for the thermal atomic layer deposition of CoSi2 on itself. The slab was cut from the crystal at rev-vdW-DF2's lattice (a = 5.349 Å), and is 10.7 Å thick, with its lowest 50% of atoms held and Si outermost. In rev-vdW-DF2 it had the lowest surface energy of 18 endings of 9 low-index faces that aren't polar, each in its smallest cell, at chemical potentials midway between those of the film's equilibria with its two neighbouring solids. In rev-vdW-DF2's tests of this slab with Cl, CO and an adatom, a finer k-mesh than the energies' moved an energy of adsorption by up to 0.02 eV (1.6%), a wider cell (where the site was the same) by 0.01 eV (1.2%), and more held layers by 0.09 eV (7.5%), where the percentages are of those energies' mean size.", "method": "Plane-wave PAW DFT in our DFT code. rev-vdW-DF2 made the structures and vibrations, from starts that learned potentials proposed, and r²SCAN+rVV10, optB88-vdW and RPBE are single points on those structures. optB88-vdW is close kin to rev-vdW-DF2, so their agreement shows little. RPBE has no dispersion, so it binds large fragments too weakly, to the slab and to each other. A star marks what is adsorbed. Energies are electronic, with no zero-point energy unless they say so. PET-MAD ran with D3 dispersion. The slab is Co48Si96, with its lowest 72 atoms held, in a cell of 1.49 nm² by 27.5 Å, with a dipole correction. Its k-mesh is 2×2 shifted for structures and 3×3 shifted for energies, which are extrapolated from a Gaussian smearing of 0.2 eV. Each energy had a search for lower electronic states. rev-vdW-DF2's also tested for a magnet, and the other methods have spin only where it found one. In a bond or a structure the slab's atoms are marked (s) and the layer's (l), and z is from the slab's highest atom under the layer alone. Atoms count as bonded within 1.22 times the sum of their covalent radii plus 0.1 Å, and hollows of different stacking aren't told apart. Wavenumbers are with the slab held still, so by the reduced mass the stretch of a bond to one of its atoms is too low, by up to about half where that atom is much the lighter. The layer is held still too, so the stretch of a heavy atom's bond to one of its light atoms can be several times too low. The layer's copies are spectators, and whatever the equation names is added to them. Every structure has that same count, which stay whole on the slab but are arranged anew, and its energy is taken against the layer alone, as its own search arranged it, which needn't be the lowest way. What is added can squeeze the spectators into the rest of a small cell, which can cost more than on a wide face at this coverage. Only a metal atom that is added, bare or in a complex, may bond to spectators, and not if one of its ligands is their like. Any other bond to one counts as another species, and so as another step. Whether such a layer would form, or last at a process's temperature, isn't tested here.", "the_layer_alone_in_rev-vdW-DF2": {"copies_by_their_bonds": {"N to 1 Co; N to 1 Si": 2}}, "known_errors": ["Against 9 binding energies of H, O and small molecules on Ru, Rh and Ir, derived from measurements, the mean absolute error was 0.33 eV (29% of the mean size) in rev-vdW-DF2, 0.49 (43%) in r²SCAN+rVV10, 0.33 (29%) in optB88-vdW and 0.29 (25%) in RPBE. In rev-vdW-DF2, all of them were too strong. RPBE's error is mostly that of NH₃ and two alkanes, which it binds too weakly or not at all. In rev-vdW-DF2, 7 differences between them of over 0.2 eV (0.61 on average) were 25% off, and 100% had the right sign. So rev-vdW-DF2 missed our pass mark (0.2 eV and 25%, with differences under 50% off and 85% right in sign). Trends between faces are barely tested. No measured case had a halogen, a precursor or a large ligand, or was on Mo or a compound.", "That check is of clean faces. Among spectators only two values were checked, water's binding among O on Ru and CO's barrier to burning among O on Rh (with 0.44 of a layer, against the measured 0.5), and the mean absolute error was 0.18 eV (20% of the mean size) in rev-vdW-DF2, 0.33 (37%) in r²SCAN+rVV10, 0.18 (21%) in optB88-vdW and 0.27 (30%) in RPBE. These are too few for a pass.", "A lower arrangement may exist. A fragment that is no step's reactant has seldom had such a start.", "Of 161 random states and tops on covered faces, a search twice as long from another seed found one lower by over 0.1 eV for 29 (18%), by 1.12 eV at most, and only a higher one for 25. It found one for 1 of the 2 that had none.", "In 14 random cases with no spin in the narrower cells, VASP's r²SCAN+rVV10 gave the saddles' heights over their two ends within 0.008 eV of this program's on average (1.0% of their mean size), and 0.04 eV at worst."], "search": "The learned potential PET-MAD relaxed 68 starts, and then 32 changes to the lowest. Another learned potential relaxed the lowest again. DFT relaxed 4 of the proposed structures.", "reaction": "CH4(g) + SiH4(g) → SiH2CH3* + 1.5 H2(g)", "its_energy_eV": {"covered": {"rev-vdW-DF2": -0.41, "r²SCAN+rVV10": -0.66, "optB88-vdW": -0.34, "RPBE": 0.95, "range": "1.61 eV, 273% of their mean size (0.32 eV without RPBE)", "signs": "differ, but only by RPBE's"}, "clean": {"rev-vdW-DF2": -0.63, "r²SCAN+rVV10": -0.75, "optB88-vdW": -0.58, "RPBE": 0.01}}, "rise_from_the_clean_face_eV": {"rev-vdW-DF2": 0.23, "r²SCAN+rVV10": 0.09, "optB88-vdW": 0.24, "RPBE": 0.93, "range": "0.84 eV, 226% of their mean size (0.15 eV without RPBE)", "signs": "agree"}, "in_rev-vdW-DF2": {"bonded": "Si to 1 Co and 2 Si", "bonded_on_the_clean_face": "Si to 1 Co and 1 Si", "bonds_to_the_slab_Å": {"Si5–Co(s)": [2.36], "Si5–Si(s)": [2.83, 2.88]}, "own_bonds_Å": {"C1–H2": 1.1, "C1–H3": 1.1, "C1–H4": 1.1, "C1–Si5": 1.91, "Si5–H6": 1.5, "Si5–H7": 1.52}, "bader_charge_e": -0.05, "bader_charges_e": {"C1": -0.67, "H2": 0.0, "H3": -0.02, "H4": -0.0, "Si5": 1.96, "H6": -0.67, "H7": -0.66}, "work_function_eV": {"the_layer_alone": 3.42, "with_it": 3.2}, "wavenumbers_cm-1": "77 100 133 161 173 256 455 634 647 679 845 854 908 1210 1397 1401 2009 2108 2923 2995 3028", "to_the_nearest_spectators_Å": ["H6–H(l) 2.07", "H6–H(l) 2.16"], "structure_Å": "C1 0.00 0.00 2.82; H2 0.81 0.60 2.39; H3 -0.23 0.39 3.83; H4 0.36 -1.03 2.93; Si5 -1.59 0.05 1.77; H6 -2.33 1.23 2.33; H7 -2.41 -1.13 2.27; Co(s) -1.52 0.19 -0.58; Si(s) -3.76 0.24 -0.12; Si(s) -0.41 -1.73 -0.08; H(l) -4.18 2.11 2.65; H(l) -1.95 3.35 2.44"}, "notes": ["Some of the clean face's values are from a cell of another width."], "run_times": ["a search for a fragment's layers with the learned potential PET-MAD (279 atoms): 5,493 s on 16 vCPUs (AMD EPYC).", "anneals by molecular dynamics, and relaxations with a learned potential, and not DFT (198 atoms): 154 s on one shared H100.", "relaxations with a learned potential, and not DFT, 2 runs (198 to 205 atoms): 2 s each on one shared H100.", "rev-vdW-DF2 relaxation of a slab in our DFT code, 8 runs (198 to 205 atoms): 214 to 551 s each on 16 vCPUs (AMD EPYC, Intel Xeon).", "rev-vdW-DF2 single point on a slab in our DFT code, with a search for lower electronic states, 3 runs (198 atoms): 65 to 1,422 s each on 16 vCPUs (AMD EPYC, Intel Xeon).", "a search for a fragment's poses with the learned potential PET-MAD (151 atoms): 212 s on 16 vCPUs (AMD EPYC).", "a search for a fragment's poses among spectators with the learned potential PET-MAD (205 atoms): 1,213 s on 16 vCPUs (AMD EPYC).", "r²SCAN+rVV10 single point on a slab in our DFT code, with a search for lower electronic states (198 atoms): 283 s on 16 vCPUs (AMD EPYC).", "optB88-vdW single point on a slab in our DFT code, with a search for lower electronic states (198 atoms): 123 s on 16 vCPUs (AMD EPYC).", "RPBE single point on a slab in our DFT code, with a search for lower electronic states (198 atoms): 67 s on 16 vCPUs (AMD EPYC).", "rev-vdW-DF2 single point on a slab in our DFT code, with a search for lower electronic states, 2 runs (205 atoms): 239 to 623 s each on 32 vCPUs (AMD EPYC, Intel Xeon).", "rev-vdW-DF2 force constants of an adsorbate by finite differences in our DFT code, 2 runs (205 atoms): 407 to 1,065 s each on 16 vCPUs (AMD EPYC).", "r²SCAN+rVV10 single point on a slab in our DFT code, with a search for lower electronic states (205 atoms): 137 s on 32 vCPUs (AMD EPYC).", "optB88-vdW single point on a slab in our DFT code, with a search for lower electronic states (205 atoms): 85 s on 32 vCPUs (AMD EPYC).", "RPBE single point on a slab in our DFT code, with a search for lower electronic states (205 atoms): 89 s on 32 vCPUs (Intel Xeon)."]}